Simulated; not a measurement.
{"material": "amorphous Zr₆₀La₂₁Ta₁₉ oxide", "family": "amorphous high-κ oxides", "design": {"base": "Zr", "second": "La", "second_percent": 21, "third": "Ta", "third_percent": 19, "fourth": null, "fourth_percent": 0, "nitrogen": 0}, "nominal_atomic_percent": {"La": 7.02, "O": 66.56, "Ta": 6.35, "Zr": 20.07}, "method": "One cell of this glass, which learned potentials quenched from the melt and DFT then relaxed. One cell's values scatter about the glass's. Springs kept the hot anions from pairing. So fast a quench leaves more disorder than a real glass has, and the composition may really crystallise or unmix. VASP then calculated the cells in r²SCAN+rVV10 at one k-point, without spin. A cell counts as relaxed if no force is over 0.15 eV/Å. A learned potential proposes how the ions follow a strain or a field, and directions in which it slides are pinned. That can leave one cell's modulus a fifth too high. The moduli are Voigt's averages, an upper bound. Neighbours are counted within 1.32 times the cation's usual distance to its three nearest anions, and their means are over the cations. The mean bond length averages each kind of bond's median. The formation energy is from the elements' crystals and molecules, whose runs had their own cutoff and k-meshes, with no correction. The electrons' responses are plain r²SCAN's. The spectrum is of independent electrons on a finer mesh, with the empty bands raised by HSE06's shift. Tauc's line is fitted where α is 30,000 to 200,000 per cm, and no gap is given where it ends well below the cells' lowest transitions. The index is at 633 nm, from ε∞ in a finite field, with that spectrum's dispersion.", "check_against_measurements": {"summary": "Against measurements on dense films and bulk glasses of oxides and oxynitrides, this method's mean error, and its root-mean-square error in a change, were: density 1% low and 5% (45 cases); Young's modulus 18% low and 21% (29 cases); index 1% high and 3% (34 cases); dielectric constant κ 3% low and 37% (76 cases); Tauc gap 13% low and 23% (31 cases, and 1 with no value). Over amorphous materials of all sorts, they were 1% high and 2% for 50 bond lengths, and 1% high and 13% for 53 coordination numbers. No formation energy or thermal conductivity was compared.", "properties": {"density": {"bar": "met", "least_change_taken_as_resolved": "12%"}, "Young's modulus": {"bar": "missed, with an error in a change of 21% (23% among films), against a bar of 11% and 64% for predicting no change", "least_change_taken_as_resolved": "26%"}, "refractive index": {"bar": "missed, with an error in a change of 4.1% among films, against a bar of 3.5% and 19% for predicting no change", "least_change_taken_as_resolved": "7%"}, "dielectric constant κ": {"bar": "missed, with an error in a change of 37% (45% among films), against a bar of 15% and 90% for predicting no change", "least_change_taken_as_resolved": "57%"}, "Tauc gap": {"bar": "missed, with an error in a change of 23%, against a bar of 9% and 39% for predicting no change", "least_change_taken_as_resolved": "26%"}, "mean bond length": {"bar": "missed, with an error in a change of 2.7% among films, against a bar of 2% and 22% for predicting no change", "least_change_taken_as_resolved": "4%"}, "mean coordination number": {"bar": "missed, with an error in a change of 13% (15% among films), against a bar of 10% and 69% for predicting no change", "least_change_taken_as_resolved": "17%"}}}, "known_limit": "In the comparison with measurements, five of nine films with much La or Zr had a calculated κ of 1.6 to 1.8 times the measured one, though two of LaLuO₃ had a third too little. So a rise in κ that comes from adding either may not be real.", "atoms_in_the_cell": {"La": 7, "O": 68, "Ta": 7, "Zr": 20}, "density_g_per_cm3": 6.439, "youngs_modulus_gpa": 120.501, "mean_coordination": 6.824, "mean_bond_length_angstrom": 2.216, "formation_energy_ev_per_atom": -3.565, "static_dielectric_constant": 21.24, "refractive_index": 2.164, "tauc_gap_ev": 4.944, "bulk_modulus_gpa": 112.3, "shear_modulus_gpa": 45.604, "electronic_dielectric_constant": 4.52, "hse06_gap_between_levels_at_gamma_ev": 4.907, "failures": [], "structure_from_the_learned_potential": {"cubic_cell_side_angstrom": 11.04, "positions_angstrom": {"La": [[8.074, 3.618, 10.609], [0.326, 0.255, 10.905], [4.609, 8.031, 2.35], [10.217, 9.96, 6.782], [8.263, 5.973, 6.567], [2.051, 8.809, 4.706], [9.588, 7.241, 10.049]], "O": [[7.559, 10.649, 7.855], [7.521, 6.222, 10.764], [8.939, 11.016, 4.801], [7.883, 9.261, 10.164], [6.026, 8.37, 0.5], [5.783, 3.286, 1.512], [2.421, 0.807, 7.823], [5.102, 10.795, 7.063], [0.261, 8.858, 0.202], [8.632, 4.617, 1.925], [1.088, 4.513, 3.883], [8.857, 0.167, 0.389], [0.718, 10.349, 2.387], [2.784, 7.8, 8.817], [5.977, 5.188, 7.247], [2.182, 10.036, 9.722], [4.435, 2.73, 8.028], [5.705, 5.953, 1.812], [3.181, 6.343, 0.821], [10.439, 7.618, 7.888], [10.214, 4.873, 5.608], [6.585, 9.873, 5.083], [1.294, 4.151, 1.147], [5.81, 3.99, 9.949], [9.016, 7.838, 1.246], [9.564, 1.836, 9.51], [3.938, 1.891, 4.956], [0.966, 6.728, 9.981], [3.184, 4.122, 9.927], [10.176, 10.419, 9.022], [8.465, 8.49, 6.235], [3.534, 9.665, 0.826], [6.008, 10.94, 1.318], [3.388, 5.14, 7.006], [0.938, 2.751, 9.393], [3.804, 1.419, 2.31], [7.077, 1.456, 9.701], [6.938, 2.183, 6.607], [0.747, 5.15, 7.986], [6.408, 7.172, 5.527], [1.47, 6.757, 5.999], [4.275, 8.213, 6.471], [5.233, 8.953, 8.842], [9.154, 9.981, 2.619], [10.519, 8.588, 4.296], [1.844, 7.937, 2.293], [5.393, 4.562, 4.509], [8.792, 4.225, 8.153], [11.005, 6.272, 2.394], [1.436, 9.04, 7.095], [7.003, 8.334, 2.801], [9.529, 1.638, 6.689], [6.489, 1.505, 4.103], [3.079, 10.554, 5.805], [4.87, 6.263, 9.696], [0.587, 0.041, 5.165], [1.51, 1.848, 3.738], [2.426, 1.532, 0.326], [4.477, 0.831, 9.983], [3.38, 6.553, 4.003], [8.64, 6.413, 3.878], [10.119, 4.829, 10.403], [0.133, 1.838, 1.719], [4.07, 9.825, 3.618], [1.048, 2.841, 6.584], [9.254, 2.681, 4.07], [7.34, 7.45, 8.294], [3.396, 3.972, 2.341]], "Ta": [[4.692, 4.658, 8.446], [1.209, 7.144, 7.866], [4.3, 0.314, 0.788], [1.981, 2.506, 2.019], [8.2, 1.657, 5.231], [6.192, 7.626, 9.827], [8.465, 0.079, 9.518]], "Zr": [[7.688, 9.669, 1.158], [10.28, 2.977, 7.986], [5.13, 2.976, 3.409], [6.349, 8.88, 6.9], [5.979, 1.29, 8.059], [2.124, 1.313, 5.738], [7.662, 6.38, 1.9], [4.93, 0.009, 4.86], [2.885, 2.06, 9.293], [8.305, 8.833, 4.277], [1.181, 4.738, 5.91], [3.268, 9.717, 7.875], [4.693, 4.724, 0.573], [9.955, 4.859, 3.499], [2.163, 8.317, 10.796], [4.693, 6.138, 5.606], [2.015, 5.829, 2.485], [1.003, 4.678, 10.219], [10.711, 0.57, 3.401], [10.804, 8.435, 2.259]]}}, "structure_relaxed_by_dft": {"cubic_cell_side_angstrom": 10.993, "positions_angstrom": {"La": [[8.025, 3.562, 10.632], [0.313, 0.277, 10.872], [4.568, 8.008, 2.348], [10.182, 9.937, 6.754], [8.273, 5.96, 6.555], [2.028, 8.757, 4.691], [9.527, 7.205, 10.007]], "O": [[7.523, 10.598, 7.83], [7.453, 6.179, 10.733], [8.919, 10.967, 4.778], [7.819, 9.216, 10.133], [5.979, 8.339, 0.511], [5.762, 3.246, 1.456], [2.409, 0.769, 7.788], [5.086, 10.748, 7.034], [0.24, 8.797, 0.192], [8.568, 4.571, 1.944], [1.091, 4.465, 3.842], [8.839, 0.137, 0.416], [0.662, 10.342, 2.31], [2.774, 7.75, 8.781], [5.951, 5.213, 7.193], [2.185, 10.006, 9.699], [4.395, 2.724, 7.956], [5.653, 5.907, 1.798], [3.149, 6.338, 0.787], [10.357, 7.552, 7.836], [10.189, 4.816, 5.582], [6.584, 9.853, 5.066], [1.301, 4.158, 1.136], [5.779, 3.95, 9.863], [8.954, 7.785, 1.246], [9.515, 1.828, 9.487], [3.942, 1.92, 4.946], [0.938, 6.699, 9.916], [3.158, 4.115, 9.849], [10.139, 10.377, 8.996], [8.444, 8.479, 6.243], [3.524, 9.635, 0.823], [5.999, 10.934, 1.312], [3.361, 5.102, 6.921], [0.923, 2.719, 9.379], [3.777, 1.428, 2.326], [7.042, 1.444, 9.684], [6.897, 2.169, 6.578], [0.746, 5.106, 7.943], [6.436, 7.18, 5.463], [1.462, 6.717, 5.962], [4.272, 8.153, 6.431], [5.198, 8.915, 8.803], [9.087, 9.889, 2.643], [10.503, 8.531, 4.294], [1.833, 7.934, 2.279], [5.437, 4.577, 4.452], [8.742, 4.224, 8.121], [10.95, 6.246, 2.372], [1.418, 8.993, 7.083], [6.933, 8.27, 2.802], [9.501, 1.636, 6.669], [6.482, 1.506, 4.06], [3.089, 10.494, 5.774], [4.841, 6.227, 9.649], [0.601, 0.02, 5.131], [1.5, 1.84, 3.744], [2.43, 1.544, 0.335], [4.463, 0.833, 9.921], [3.362, 6.524, 3.975], [8.618, 6.4, 3.87], [10.062, 4.786, 10.364], [0.113, 1.888, 1.723], [4.075, 9.827, 3.58], [1.081, 2.817, 6.587], [9.24, 2.65, 4.036], [7.33, 7.424, 8.273], [3.395, 3.974, 2.339]], "Ta": [[4.657, 4.647, 8.38], [1.186, 7.109, 7.827], [4.274, 0.339, 0.788], [1.974, 2.517, 2.032], [8.167, 1.64, 5.208], [6.17, 7.591, 9.795], [8.422, 0.068, 9.494]], "Zr": [[7.625, 9.628, 1.186], [10.24, 2.985, 7.961], [5.128, 2.98, 3.384], [6.343, 8.854, 6.879], [5.936, 1.289, 8.045], [2.134, 1.292, 5.713], [7.602, 6.344, 1.915], [4.934, 0.026, 4.842], [2.862, 2.043, 9.235], [8.266, 8.72, 4.278], [1.229, 4.695, 5.876], [3.264, 9.669, 7.857], [4.663, 4.7, 0.536], [9.924, 4.813, 3.486], [2.15, 8.277, 10.766], [4.707, 6.147, 5.57], [2.002, 5.819, 2.461], [0.995, 4.66, 10.174], [10.649, 0.601, 3.393], [10.737, 8.405, 2.238]]}}, "run_times": ["melt and quench on the learned potential PET-MAD-S 1.6 (with VASP's single points, to correct its pressure), 6 runs (96 to 104 atoms): 5,587 to 6,894 s each on 4 vCPUs (AMD EPYC).", "r²SCAN+rVV10 relaxation in VASP, 6 runs (96 to 104 atoms): 626 to 1,933 s each on 16 vCPUs (AMD EPYC, Intel Xeon).", "r²SCAN response to a field in VASP, 4 runs (96 to 104 atoms): 2,061 to 3,546 s each on 16 vCPUs (AMD EPYC, Intel Xeon).", "r²SCAN+rVV10 force constants in VASP, 4 runs (96 to 104 atoms): 704 to 925 s each on 16 vCPUs (AMD EPYC).", "r²SCAN+rVV10 elastic constants in VASP, 6 runs (96 to 104 atoms): 817 to 2,073 s each on 16 vCPUs (AMD EPYC, Intel Xeon).", "HSE06 levels in VASP, 4 runs (96 to 104 atoms): 219 to 575 s each on 16 vCPUs (AMD EPYC, Intel Xeon).", "r²SCAN optical spectrum in VASP, 4 runs (96 to 104 atoms): 661 to 1,776 s each on 16 vCPUs (AMD EPYC, Intel Xeon)."]}